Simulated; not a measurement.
{"formula": "Sr2Au4In5", "space_group": "Immm", "property": "Bader charges", "method": {"name": "r²SCAN, with Bader's analysis of the density", "program": "our DFT code", "known_error": "In our tests on over 100 crystals, our DFT code's and VASP's mean charges of an element differed by 0.01 e in the median, and by about 0.3 e at most, in perchlorates, where our DFT code's match a calculation with all the electrons."}, "notes": ["Sites are numbered by element in the order of the structure's list, and are given only where an element's atoms differ by 0.05 e or more.", "A Bader charge is not an oxidation state: in a salt it's usually smaller, and in an alloy it also counts how the atoms share the space.", "Our own script averages the atoms' charges, and gives any maximum of the density on a bond between two like atoms of a non-metal or metalloid to those atoms.", "Electrons between the atoms, as in an electride, count as an atom's unless the density has a maximum there.", "The values leave out spin–orbit coupling."], "structure": {"cell": {"a": 6.101, "b": 9.278, "c": 9.431}, "sites": [["Sr", "4i", 0, 0, 0.2183], ["Au", "8l", 0, 0.3372, 0.2518], ["In", "2b", 0, 0.5, 0.5], ["In", "8n", 0.2508, 0.3148, 0]], "relaxed_in": "r²SCAN", "starting_structure": "a calculated one from the Alexandria database"}, "values": {"mean_charges_e": {"Sr": 1.38, "Au": -0.88, "In": 0.15}, "charges_of_unlike_sites_e": {"In1": 0.03, "In2": 0.18}, "mean_basin_volumes_Å3": {"Sr": 19.6, "Au": 26.2, "In": 24.6}}, "ground_state": {"method": "r²SCAN", "program": "our DFT code", "energy_above_hull_meV_per_atom": 108, "magnetic_order": "none"}, "run_times": {"this_property": ["Our DFT code, r²SCAN single point with Bader charges (11 atoms, 360 k-points): 16 s on 16 vCPUs (Intel Xeon)."]}}